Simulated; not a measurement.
{"material": "amorphous Sb₂₀Te₄₃Se₃₇", "nominal_atomic_percent": {"Sb": 20.0, "Se": 37.0, "Te": 43.0}, "how_its_cells_were_made": "A learned potential (a NEP) cooled 6 melts of about 100 atoms (starting temperature 1200 K) at 0.7 K/ps, under 0.3 GPa, and another, PET-MAD, annealed them. VASP, in r²SCAN+rVV10 without spin, then relaxed each glass's atoms and volume at 0 K. The melts were cooled under a load, which was chosen to bring six trial glasses near their measured densities. So fast a quench leaves more disorder than a real glass has, and the composition may really crystallise or unmix.", "cells": 6, "density": {"method": "The volume that VASP's r²SCAN+rVV10 gave after the learned potential's quench.", "known_error": "It was about 4% under the measured density in 32 chalcogenide glasses and films.", "g_per_cm3": 5.47}, "thermal_conductivity": {"method": "Calculated by the harmonic theory of Allen and Feldman, in r²SCAN+rVV10 without spin, by our plane-wave PAW DFT code. That relaxed each cell's atoms again at its volume, to 0.003 eV/Å, and found its force constants by perturbation theory, at 300 eV and Γ. They were interpolated to 4×4×4 wavevectors, with the long-ranged forces of the Born charges. Those forces are left out in cells 2, 3, 4 and 6, where the filled and empty levels at that k-point, which may be a defect's, lie within 0.5 eV, and the levels there are smeared by 0.05 eV. A mode's diffusivity sums its couplings to the others by the heat flux, and we gave that sum's delta function a Gaussian's standard deviation of 0.28 to 0.29 meV, which is four spacings of the lower half of the modes. The modes have Bose–Einstein statistics, and the structure is frozen at every temperature. Anharmonicity, the long free paths of sound waves, any electrons' heat and a film's interfaces are left out.", "known_error": "It usually reads low, and it failed its check on changes. For about 35 chalcogenide glasses and films at room temperature, it gave a median of about 0.75 of the measured value, and 0.6 to 1.15 for eight in ten. Most bulk selenides read about 0.7, as did Ge₂Sb₂Te₅, the best-measured film, while one laboratory's films and two Te-rich glasses mostly read high. It followed the changes among bulk Ge–Ga–Se glasses, but among like tellurides it did worse than assuming none. Other temperatures are unchecked, and many such glasses soften or crystallise below 600 K.", "numerical_tests": "In tests on about ten chalcogenide cells, another k-point moved the value at 300 K by up to 4%, and the recommended 500 eV by about 1% at most. Leaving out the Born charges' forces lowered it by 2 to 6%. VASP's force constants, with our own sum, gave 7% more in one cell. Twice the atoms moved GeSe₂'s by −1 ± 3%.", "cautions": ["Some of these results are doubtful; see the notes after them."], "at_300_k_w_per_m_k": 0.151, "its_standard_error_over_the_cells": 0.001, "by_cell_at_300_k_w_per_m_k": {"1": 0.149, "2": 0.153, "3": 0.148, "4": 0.156, "5": 0.149, "6": 0.152}, "thermal_diffusivity_at_300_k_mm2_per_s": 0.123, "by_temperature_w_per_m_k": {"100 K": 0.141, "150 K": 0.147, "200 K": 0.149, "250 K": 0.15, "300 K": 0.151, "400 K": 0.152, "500 K": 0.152, "600 K": 0.152}, "notes_on_the_results": {"cautions": ["In cells 2 and 4, some interpolated modes away from Γ are imaginary, and are left out."]}}, "minimum_thermal_conductivity": {"method": "Cahill and Pohl's formula, for comparison, with the speeds of sound from Voigt's averages of VASP's r²SCAN+rVV10 elastic constants. For those a learned potential proposed how the ions follow a strain.", "known_error": "It reads high. For about 35 chalcogenides, the value at 300 K was a median 1.3 times the measured one, and 1.1 to 2.1 for eight in ten. Such cells' Young's moduli average about 14% under the measured ones, so the speeds are probably a little low.", "longitudinal_and_transverse_speeds_km_per_s": [2.23, 1.21], "at_300_k_w_per_m_k": 0.25, "at_high_temperature_w_per_m_k": 0.25}, "thermodynamics": {"method": "Our harmonic sums over the same r²SCAN+rVV10 modes of our DFT code, at constant volume.", "known_error": "They weren't checked against measurements. They leave out anharmonicity, expansion, the glass transition and the configurational entropy.", "heat_capacity_j_per_g_k": {"100 K": 0.187, "150 K": 0.208, "200 K": 0.217, "250 K": 0.221, "300 K": 0.224, "400 K": 0.226, "500 K": 0.228, "600 K": 0.228}, "vibrational_entropy_at_300_k_j_per_k_and_mole_of_atoms": 48.4, "zero_point_energy_mev_per_atom": 19.0}, "vibrations": {"method": "Our sums over the same harmonic r²SCAN+rVV10 modes and Allen–Feldman diffusivities of our DFT code, with the cells pooled. A participation ratio is 1 where all atoms share a mode's energy equally.", "known_error": "They weren't checked against measurements. In four cells of various glasses, VASP's wavenumbers agreed within about 5 cm⁻¹ (root mean square). So small a cell describes the lowest band poorly, and overstates a localised mode's participation ratio.", "columns": ["per cent of the modes", "their mean diffusivity in mm²/s", "per cent of the conductivity at 300 K", "their mean participation ratio at Γ", "per cent of the infrared intensity at Γ, by the Born charges of cells 1 and 5"], "by_wavenumber_per_cm": {"0 to 20": [3.6, 0.449, 13.4, 0.41, 1.0], "20 to 40": [12.3, 0.265, 27.2, 0.48, 4.2], "40 to 60": [15.4, 0.184, 23.5, 0.48, 6.6], "60 to 80": [14.5, 0.13, 15.5, 0.43, 10.7], "80 to 100": [11.3, 0.089, 8.2, 0.34, 9.6], "100 to 120": [6.8, 0.057, 3.1, 0.21, 14.2], "120 to 140": [6.1, 0.047, 2.3, 0.14, 11.1], "140 to 160": [7.0, 0.041, 2.3, 0.15, 10.1], "160 to 180": [7.7, 0.031, 1.9, 0.14, 13.8], "180 to 200": [6.7, 0.031, 1.6, 0.15, 8.8], "200 to 220": [6.7, 0.017, 0.9, 0.1, 6.7], "220 to 240": [1.8, 0.009, 0.1, 0.06, 2.8], "240 to 260": [0.1, 0.0, 0.0, 0.02, 0.0], "260 to 280": [0.1, 0.001, 0.0, 0.02, 0.3]}}, "run_times": ["r²SCAN+rVV10 relaxation, perturbation theory with a field and Allen–Feldman sums in our DFT code, 2 runs (100 atoms): 3,053 to 3,452 s each on 16 vCPUs (AMD EPYC).", "r²SCAN+rVV10 relaxation, perturbation theory and Allen–Feldman sums in our DFT code, 4 runs (100 atoms): 2,772 to 3,035 s each on 16 vCPUs (AMD EPYC)."]}